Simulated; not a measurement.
{"formula": "Mn2RuAs", "space_group": "F-43m", "property": "relaxed structure and formation energy", "method": {"name": "r²SCAN", "program": "dft", "known_error": "On magnetic metals in our tests, it missed measured formation enthalpies by 0.08 eV per atom and volumes by 2% on average. Its competing phases and elements may have used any of our builds. Put on one zero, their energies agreed within 0.13 meV per atom in nine of ten, but about one magnetic run in fifty ended in another state."}, "notes": ["A learned potential took the relaxation's first steps, and DFT finished it. No distortion of lower symmetry was looked for, except any that an order of spins or orbitals brings, so the crystal may be unstable against one.", "The hull is built from a list of measured and predicted phases of these elements, in the same method. Most of those were relaxed by a learned potential and then loosely by DFT, which in a few left the potential's cell as it was.", "In our tests the cohesive energies of 22 transition metals missed by 0.4 eV per atom on average, and a compound carries its elements' errors in proportion.", "The states at the Fermi level are averaged over about 0.1 eV.", "A label such as Mn1 counts that element's sites, in the structure's order.", "Our list of phases has no other structure of this formula, so none was compared.", "r²SCAN can give a metal moments that are too large, or that the real one lacks, and can choose the wrong order.", "r²SCAN's large moments on Mn made several metals' volumes over 5% too large in our tests."], "caution": "Some of these results are doubtful; see the notes after them.", "structure": {"cell": {"a": 6.047}, "sites": [["Mn", "4a", 0, 0, 0], ["Mn", "4c", 0.25, 0.25, 0.25], ["Ru", "4b", 0.5, 0.5, 0.5], ["As", "4d", 0.75, 0.75, 0.75]], "relaxed_in": "r²SCAN", "before_relaxation": {"source": "a calculated one from the Open Quantum Materials Database", "space_group": "F-43m", "cell": {"a": 5.876}, "sites": [["Mn", "4a", 0, 0, 0], ["Mn", "4c", 0.25, 0.25, 0.25], ["Ru", "4b", 0.5, 0.5, 0.5], ["As", "4d", 0.75, 0.75, 0.75]]}}, "values": {"formation_energy_eV_per_atom": -0.133, "energy_above_hull_meV_per_atom": 194, "cohesive_energy_eV_per_atom": 4.04, "band_gap_eV": 0.0, "states_at_fermi_level_per_eV_per_atom": 0.65, "unenhanced_sommerfeld_coefficient_mJ_per_K2_per_mol_of_atoms": 1.54, "density_g_per_cm3": 8.59, "volume_Å3_per_atom": 13.82, "magnetic_order": "antiferromagnetic", "kind_of_order_is_decided_in_this_method": true, "net_moment_μB_per_formula_unit": 0.0, "dimensions_of_bonding": 3, "is_polar": false, "nearest_neighbours_Å": {"Mn–As": 2.62, "Mn–Mn": 2.62, "Mn–Ru": 2.62}, "neighbours": {"Mn1": "4 Mn at 2.62 Å, 4 As at 2.62 Å and 6 Ru at 3.02 Å [MnAs₄ tetrahedron]", "Mn2": "4 Ru at 2.62 Å, 4 Mn at 2.62 Å and 6 As at 3.02 Å", "Ru": "10 Mn (4 at 2.62 and 6 at 3.02 Å) and 4 As at 2.62 Å [RuAs₄ tetrahedron]", "As": "10 Mn (4 at 2.62 and 6 at 3.02 Å) and 4 Ru at 2.62 Å"}, "lowest_mixture_of_other_formulas": [{"formula": "MnRuAs", "space_group": "P-62m", "share_of_atoms": 0.536, "formation_energy_eV_per_atom": -0.387, "structure_is_from": "the Materials Project"}, {"formula": "Mn3Ru", "space_group": "P4/mmm", "share_of_atoms": 0.286, "formation_energy_eV_per_atom": -0.151, "structure_is_from": "our own calculations"}, {"formula": "Mn3As2", "space_group": "Ibam", "share_of_atoms": 0.179, "formation_energy_eV_per_atom": -0.43, "structure_is_from": "our own calculations"}], "energy_above_that_mixture_meV_per_atom": 194}, "notes_on_the_results": {"notes": ["Through its 4 As, Mn1 shares faces with 4 Mn, edges with 6 Ru, and corners with 24 Mn (Mn–As–Mn 109 to 125°) and 4 Ru. Through its 6 As, Mn2 shares faces with 4 Mn and 4 Ru, edges with 12 Mn, and corners with 18 Mn (Mn–As–Mn 125 to 180°) and 12 Ru. Through its 4 As, Ru shares faces with 4 Mn, edges with 6 Mn, and corners with 16 Mn and 12 Ru (Ru–As–Ru 109°).", "The formation energy is relative to antiferromagnetic δ-Mn (lower in r²SCAN than its usual form), hcp Ru and black As (not its usual form).", "In its magnetic order, a distortion shifts atoms by up to 0.04 Å, which is averaged out in the structure that is given."]}, "run_times": {"relaxation_and_ground_state": ["The learned potential PET-OMat, first guess at the structure, which DFT may not use (4 atoms): 7 s on 4 vCPUs (AMD EPYC).", "r²SCAN single point, 11 runs (spin-polarised): from 5 s (4 atoms, 9×9×9 k-mesh, light settings) to 32 s (8 atoms, 864 k-points) on 4 vCPUs (Intel Xeon), summing to 2.5 min.", "r²SCAN single point, 3 runs (16 atoms, 256 k-points, spin-polarised, light settings): 7 to 16 s each on 16 vCPUs, summing to 36 s.", "r²SCAN relaxation (4 atoms, 9×9×9 k-mesh, spin-polarised, 6 steps): 11 s on 4 vCPUs (Intel Xeon).", "r²SCAN relaxation, 4 runs (spin-polarised): from 4 s (8 atoms, 392 k-points, 2 steps) to 24 s (8 atoms, 392 k-points, 15 steps) on 16 vCPUs, summing to 49 s.", "r²SCAN single point with band energies (8 atoms, 864 k-points, bands at 213 k-points, spin-polarised): 30 s on 16 vCPUs (Intel Xeon).", "Together these used 42 vCPU-minutes."]}}